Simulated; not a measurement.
{"formula": "RbTi2(PO4)3", "space_group": "R-3c", "property": "orbital make-up of the electronic states", "method": {"name": "r²SCAN, with Löwdin's projections of the states", "program": "our DFT code", "known_error": "In our tests on 61 crystals, our DFT code and VASP agreed within 0.05 eV on a centre and 1 point on a share nine times in ten, but another choice of orbitals often changes a share by 10 to 60% of itself, and typically moves a centre by 0.1 eV, or by 0.3 for an early metal's d and 0.7 for a metal's p."}, "notes": ["Our DFT code projects the states on free atoms' orbitals, made orthogonal by Löwdin's method, and our own script averages over energy, so counts and shares are approximate.", "A shell's centre is the mean energy of the middle 80% of its filled states, over all its element's atoms, and its marks are the means around their 10% and 90% points. Its count includes its share of the bonds, so a formally empty shell has one too.", "What a shell has below the lowest energy that is counted, as in the 2s bands of N, O and F, is left out, so its count can be short.", "Energies are from the valence-band top, and states are counted down to −12 eV, or −17 for Rb 4p. A shell may have gaps between its marks, so its centre is a mean and needn't be a level. Weight in a distant band can pull a mark far out, and the centre too.", "The shares of the highest filled and the lowest empty state are means over any states that are degenerate with them. Those within 0.3 eV can differ, since a flatter band nearby can outweigh that state.", "The rest of the states lies in shells that aren't named, such as most elements' outer s, or in no orbital, as between the atoms. Most metals' empty p shells aren't projected on, so their neighbours' counts and shares take in part of that weight.", "These states are calculated without spin–orbit coupling, which would split Rb 4p.", "The remaining notes are on the crystal's structure and ground state.", "In a wide-gap oxide of Ti, V, Nb, Ta, Mo or W, the gap in r²SCAN is typically 0 to 15% below the measured edge of absorption, by our tests."], "values": {"filled_shells": {"Rb 4p": {"electrons_per_atom": 6.0, "centre_eV": -8.13, "lower_mark_eV": -8.4, "upper_mark_eV": -7.4}, "Ti 3d": {"electrons_per_atom": 1.9, "centre_eV": -3.9, "lower_mark_eV": -7.1, "upper_mark_eV": -1.2}, "P 3p": {"electrons_per_atom": 1.0, "centre_eV": -5.14, "lower_mark_eV": -6.2, "upper_mark_eV": -2.3}, "O 2p": {"electrons_per_atom": 5.0, "centre_eV": -2.83, "lower_mark_eV": -6.4, "upper_mark_eV": -0.5}}, "shares_within_0.3_eV_of_the_valence_band_top_percent": {"O 2p": 98, "Ti 3d": 1, "the rest": 1}, "shares_within_0.3_eV_of_the_conduction_band_bottom_percent": {"Ti 3d": 82, "O 2p": 12, "P 3p": 3, "the rest": 4}, "shares_of_the_highest_filled_state_percent": {"O 2p": 99, "the rest": 1}, "shares_of_the_lowest_empty_state_percent": {"Ti 3d": 83, "O 2p": 9, "P 3p": 4, "the rest": 5}}, "structure": {"cell": {"a": 8.335, "c": 23.659}, "sites": [["Rb", "6b", 0, 0, 0], ["Ti", "12c", 0, 0, 0.1511], ["P", "18e", 0.2794, 0, 0.25], ["O", "36f", 0.0314, 0.2011, 0.898], ["O", "36f", 0.0657, 0.2121, 0.1995]], "relaxed_in": "r²SCAN", "starting_structure": "a measured one from the Crystallography Open Database"}, "ground_state": {"method": "r²SCAN", "program": "our DFT code", "energy_above_hull_meV_per_atom": 0, "magnetic_order": "none"}, "notes_on_the_results": {"notes": ["The highest energy at which Rb 4p holds most of the states is −8.04 eV, with no empty range between that and the next filled states."]}, "run_times": {"this_property": ["Our DFT code, r²SCAN single point with density of states (36 atoms, 4×4×4 k-mesh, 8×8×8 k-mesh for the density of states): 49 s on 16 vCPUs (AMD EPYC)."]}}